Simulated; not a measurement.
{"formula": "CeBr3", "space_group": "P6_3/m", "property": "magnetic ground state among collinear orders", "method": {"name": "r²SCAN+U (U = 1 eV on Ce)", "program": "dft", "known_error": "On oxides and halides of Ce and uranium we have tested it on only two measured magnets, which are too few to give its error."}, "notes": ["The moments are spins alone, and a site's is that within a sphere whose radius is about 0.4 of its atom's shortest bond.", "In our tests on UO₂, CeO₂ and CeF₃, the gap in r²SCAN+U was about 1 to 3 eV too narrow (against the measured gaps in Chen and Kaltsoyannis, J. Phys. Chem. C 126, 11426, 2022; Lukens et al., Chemical Science, 2023; and Itoh et al., Journal of Luminescence, 2009)."], "caution": "Some of these results are doubtful; see the notes after them.", "structure": {"cell": {"a": 8.084, "c": 4.43}, "sites": [["Ce", "2c", "1/3", "2/3", 0.25], ["Br", "6h", 0.389, 0.0885, 0.25]], "relaxed_in": "r²SCAN+U (U = 1 eV on Ce)", "starting_structure": "a calculated one from the Materials Project"}, "values": {"magnetic_order": "ferromagnetic", "kind_of_order_is_decided_in_this_method": false, "net_moment_μB_per_formula_unit": 1.0, "magnetisation_T": 0.093, "site_moments_μB": {"Ce": 1.0}, "list_of_orders": [{"order": "spins opposed in all of the Ce–Ce pairs at 4.43 Å and half at 5.17 Å", "energy_meV_per_magnetic_atom": -0.2}, {"order": "parallel spins", "energy_meV_per_magnetic_atom": 0}, {"order": "spins opposed in none of the Ce–Ce pairs at 4.43 Å and 1/3 at 5.17 Å", "energy_meV_per_magnetic_atom": 0.0}, {"order": "spins opposed in none of the Ce–Ce pairs at 4.43 Å and 2/3 at 5.17 Å", "energy_meV_per_magnetic_atom": 0.0}]}, "ground_state": {"method": "r²SCAN+U", "program": "dft", "energy_above_hull_meV_per_atom": 0}, "notes_on_the_results": {"notes": ["By their coarse meshes of k-points, the list's energies can be several meV off.", "The lowest orders that were compared lie within 1 meV per magnetic atom of each other, so in this method the crystal would order only below about 10 K, if at all, unless other pairs of spins couple more strongly.", "The magnetic order is undecided, since the lowest states are too close to rank with confidence. One of them has opposed spins and no net moment, and the values are for another.", "No state is clearly lower than this one, of those found from six collinear starts. The list's distances and energies, per Ce, are from rougher runs with fewer k-points, on the structure relaxed from parallel spins. With the full k-points, and relaxed only where that promised a gain, the best other state lies 0.2 meV per Ce lower. That is so slight that parallel spins are shown by convention. The gap depends on the order: in r²SCAN+U and on the same k-points, another state, with opposed spins and no net moment, has a gap that is 0.09 eV wider. The list leaves out further states, from +0.1 up.", "The electrons with a U may settle in several states, and this is the lowest that a search found in this cell. The orbitals with a U have less symmetry than the starting structure, and the atoms were free to follow. The moment on Ce is the spin alone, without the orbital moment, which opposes the spin and is usually larger. A run that starts from free atoms' orbitals, with high parallel spins, ends instead in another insulating state. That lies 37 meV per atom above the lowest state that a search of the orbitals finds, with both on a starting guess that a learned potential had relaxed and DFT hadn't."]}}